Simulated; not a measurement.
{"formula": "SrGa2S4", "space_group": "Fddd", "property": "relaxed structure and ground state", "method": {"name": "MS2", "program": "VASP 6.6.1", "in_general": "The crystal is relaxed with density functional theory in VASP, a plane-wave PAW code, using MS2, a meta-GGA functional, with spin. DFT starts from a learned potential's guess (PET-MAD or PET-OMat) where that lies near the starting structure, and from the starting structure too where the guess goes far. A few collinear magnetic orders are tried wherever a moment survives, and the relaxation keeps the starting symmetry unless such an order lowers it. All this is at 0 K, for perfectly ordered crystals, without zero-point energy, spin–orbit coupling, a Hubbard U or long-range dispersion forces. VASP gives the energies, forces and stresses, and our own optimiser moves the atoms and the cell, with the stress corrected for the finite cutoff. In our tests, runs on one structure settled in states up to 0.17 eV per atom apart, and volumes were up to 8% too small."}, "values": {"volume_Å3_per_atom": 23.58, "density_g_per_cm3": 3.57, "formation_energy_eV_per_atom": -1.273, "band_gap_eV": 3.31, "least_direct_gap_eV": 3.33, "magnetic_order": "none"}, "structure": {"origin_choice": 2, "cell": {"a": 12.253, "b": 20.536, "c": 20.995}, "sites": [["Sr", "8a", 0.125, 0.125, 0.125], ["Sr", "8b", 0.125, 0.125, 0.625], ["Sr", "16g", 0.125, 0.125, 0.3732], ["Ga", "32h", 0.0859, 0.3037, 0.2498], ["Ga", "32h", 0.1233, 0.2625, 0.7507], ["S", "32h", 0.0013, 0, 0.918], ["S", "32h", 0.0015, 0.2504, 0.6683], ["S", "32h", 0.0057, 0.3449, 0.4989], ["S", "32h", 0.0151, 0.0779, 0.7511]], "relaxed_in": "MS2", "starting_structure": "a calculated one from the Materials Project", "before_relaxation": {"space_group": "Fddd", "origin_choice": 2, "cell": {"a": 12.242, "b": 20.575, "c": 20.993}, "sites": [["Sr", "8a", 0.125, 0.125, 0.125], ["Sr", "8b", 0.125, 0.125, 0.625], ["Sr", "16g", 0.125, 0.125, 0.3733], ["Ga", "32h", 0.0857, 0.3034, 0.2499], ["Ga", "32h", 0.1235, 0.2628, 0.7504], ["S", "32h", 0.001, 0, 0.9179], ["S", "32h", 0.0011, 0.2503, 0.6683], ["S", "32h", 0.0061, 0.3452, 0.499], ["S", "32h", 0.0149, 0.0772, 0.751]]}}, "notes_on_the_results": {"notes": ["Relaxed SrGa₂S₄: space group Fddd, 56 atoms in the primitive cell, 23.58 Å³ per atom, 3.57 g/cm³", "Neighbours: Sr1, Sr2 and Sr3 have 8 S at 3.10 to 3.14 Å. Ga1 and Ga2 have 4 S at 2.25 to 2.31 Å [GaS₄, with angles of 96 to 124°]. S1 and S2 have 2 Ga at 2.30 Å (83 to 84° apart) and 2 Sr at 3.10 to 3.14 Å. S3 and S4 have 2 Ga at 2.25 to 2.31 Å (114° apart) and 2 Sr at 3.12 Å. The shortest Ga–Ga distance is 3.05 Å and Sr–Ga 3.86 Å.", "Formation energy: −1.273 eV per atom, from fcc Sr (space group Fm-3m), α-Ga (space group Cmce) and orthorhombic S₈ (space group Fddd).", "Magnetism: no moments survive from a start with parallel spins.", "Band gap (MS2): 3.31 eV, indirect, from a point near k = (0, 0.75, 0) to a point near k = (0, 0.22, 0). At their nearest, the two edges' k-points lie 0.16 Å⁻¹ apart. The least direct gap is 3.33 eV, at a point near k = (0, 0.44, 0). Here k is in the reciprocal axes of the conventional cell."]}, "run_times": {"this_calculation": ["The learned potential PET-MAD, first guess at the structure, which DFT may not use (56 atoms): 9 s on 4 vCPUs (AMD EPYC).", "VASP, MS2 single point, 2 runs (56 atoms): 26 min (4 k-points, spin-polarised, light settings) and 37 min (16 k-points) on 16 vCPUs (Intel Xeon).", "The learned potential PET-OMat, finite-difference Hessian to precondition DFT's relaxation (56 atoms): 11 s on 4 vCPUs (AMD EPYC).", "VASP, MS2 relaxation (56 atoms, 4 k-points, 3 steps): 55 min on 32 vCPUs (AMD EPYC).", "VASP, MS2 single point with band energies (56 atoms, 2×2×2 k-mesh, bands at 72 k-points): 95 min on 32 vCPUs (AMD EPYC).", "Together these used 96 vCPU-hours."]}}